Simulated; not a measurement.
{"formula": "TlGa2F9", "space_group": "P321", "property": "relaxed structure and formation energy", "method": {"name": "r²SCAN", "program": "our DFT code", "known_error": "On oxides and halides in our tests, it missed measured formation enthalpies by 0.07 eV per atom and volumes by 1% on average. Its competing phases and elements may have used any of our builds. Put on one zero, their energies agreed within 0.13 meV per atom in nine of ten, but about one magnetic run in fifty ended in another state."}, "notes": ["A learned potential took the relaxation's first steps, and DFT finished it. No distortion of lower symmetry was looked for, except any that an order of spins or orbitals brings, so the crystal may be unstable against one.", "The values with spin–orbit coupling rest on a further run, with no atom moved. All the others leave it out. In our tests on six compounds, our DFT code and VASP differed by 0.01 eV per atom on average in the coupling's effect on the formation energy.", "The hull is built from a list of measured and predicted phases of these elements, in the same method. Most of those were relaxed by a learned potential and then loosely by DFT, which in a few left the potential's cell as it was.", "Without spin–orbit coupling, which lowers free atoms of Tl, Pb, Bi and Po, the cohesive energy is too high.", "A label such as F1 counts that element's sites, in the structure's order.", "The formation energy is relative to hcp Tl, α-Ga and F₂ molecules.", "Our list of phases has no other structure of this formula, so none was compared.", "The gap of a halide in r²SCAN is typically 25 to 35% too narrow, by our tests."], "structure": {"cell": {"a": 4.96, "c": 7.144}, "sites": [["Tl", "1a", 0, 0, 0], ["Ga", "2d", "1/3", "2/3", 0.35], ["F", "3f", 0.6265, 0, 0.5], ["F", "6g", 0.0343, 0.3533, 0.1928]], "relaxed_in": "r²SCAN", "before_relaxation": {"source": "a calculated one, made by putting other elements into a structure from the Materials Project or the Crystallography Open Database and relaxing it with the learned potential PET-OMat", "space_group": "P321", "cell": {"a": 5.174, "c": 7.203}, "sites": [["Tl", "1a", 0, 0, 0], ["Ga", "2d", "1/3", "2/3", 0.3499], ["F", "3f", 0.6115, 0, 0.5], ["F", "6g", 0.0504, 0.3518, 0.1928]]}}, "values": {"formation_energy_eV_per_atom": -2.578, "energy_above_hull_meV_per_atom": 25, "cohesive_energy_eV_per_atom": 3.88, "band_gap_eV": 3.9, "gap_is_direct": false, "least_direct_gap_eV": 3.99, "density_g_per_cm3": 5.62, "volume_Å3_per_atom": 12.68, "magnetic_order": "none", "formation_energy_with_spin_orbit_eV_per_atom": -2.567, "band_gap_with_spin_orbit_eV": 3.9, "least_direct_gap_with_spin_orbit_eV": 3.99, "dimensions_of_bonding": 3, "is_polar": false, "nearest_neighbours_Å": {"Ga–F": 1.89, "Tl–F": 2.17}, "neighbours": {"Tl": "6 F at 2.17 Å [TlF₆ trigonal prism]", "Ga": "6 F (3 at 1.89 and 3 at 1.90 Å) [GaF₆ octahedron]", "F1": "2 Ga at 1.90 Å (141° apart)", "F2": "1 Ga at 1.89 Å and 1 Tl at 2.17 Å (Ga–F–Tl 139°)"}, "shortest_distances_of_other_pairs_Å": {"Ga–Ga": 3.58, "Tl–Ga": 3.8}, "lowest_mixture_of_other_formulas": [{"formula": "GaF3", "space_group": "R-3c", "share_of_atoms": 0.667, "formation_energy_eV_per_atom": -2.903, "structure_is_from": "the Materials Project"}, {"formula": "TlF3", "space_group": "Pnma", "share_of_atoms": 0.333, "formation_energy_eV_per_atom": -2.006, "structure_is_from": "the Materials Project"}], "energy_above_that_mixture_meV_per_atom": 25}, "notes_on_the_results": {"notes": ["Through its 6 F, Tl shares corners with 6 Ga. Through its 6 F, Ga shares corners with 3 Tl and 3 Ga (Ga–F–Ga 141°).", "No moments survive from a start with parallel spins.", "The band gap is indirect, from L to Γ. The least direct gap lies at Γ."]}, "run_times": {"relaxation_and_ground_state": ["Our DFT code, r²SCAN single point, 3 runs (12 atoms): from 13 s (72 k-points, spin-polarised) to 16 s (48 k-points) on 4 vCPUs (Intel Xeon), summing to 44 s.", "Our DFT code, r²SCAN relaxation (12 atoms, 72 k-points, 6 steps): 9 s on 4 vCPUs (Intel Xeon).", "Our DFT code, r²SCAN single point with band energies, 2 runs (12 atoms, 72 k-points): 19 s (bands at 68 k-points) and 23 s (bands at 20 k-points) on 4 vCPUs (Intel Xeon).", "Our DFT code, r²SCAN+SOC single point with band energies (12 atoms, 48 k-points, bands at 7 k-points): 22 s on 4 vCPUs (Intel Xeon).", "Together these used 7.8 vCPU-minutes."]}}